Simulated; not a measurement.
{"reaction": "Ti(tBu)Cl3 → TiCl3 + tBu", "what": "Loss of tBu from (tert-butyl)trichlorotitanium as a radical, in the gas", "ligands": {"tBu": "tert-butyl"}, "about": "Each species is calculated as one uncharged molecule in vacuum, in its lowest form found, whatever its form in a real solid, liquid or vapour. Molecules are chosen to fill series, and some have never been made.", "series": ["Loss of tBu from M(tBu)Cl3 as a radical, in the gas", "Loss of X from TiCl3X as a radical, in the gas", "Loss of tBu from Ti(tBu)Z3 as a radical, in the gas"], "method": {"program": "The DFT code, in Gaussian basis sets, with all electrons and scalar relativity (X2C).", "structures": "Shapes, conformers and spins were searched with the learned potential OrbMol-v2. The lowest few of each spin were then relaxed in PBE0-D3(BJ), which also gave the harmonic vibrations. That used x2c-TZVPPall on C and H, and the energies' basis on other atoms.", "energies": "Single points on those structures, each with a search for lower electronic states, in x2c-TZVPPall (quadruple zeta from K on) with added diffuse functions, and with no counterpoise correction. Open shells are unrestricted, and so is a singlet where that lowers it. Each species has the spin that is lowest in ωB97M-V, which is the main method. ωB97M(2) is a double hybrid. Its second-order term can fail badly for a partly filled d shell, above all in the first row.", "CCSD(T)": "On restricted Hartree–Fock orbitals, in x2c-TZVPPall, plus MP2's change on going to x2c-QZVPPall with added diffuse functions. Hf to Hg instead have cc-pwCVTZ-PP and cc-pwCVQZ-PP, with core potentials. The valence is correlated, with any shells just under it, and the rest is frozen. It isn't extrapolated to a complete basis.", "thermal_terms": "An ideal gas at 1 bar, of rigid rotors with PBE0-D3(BJ)'s unscaled harmonic vibrations. The entropy of modes under about 100 cm⁻¹ is damped by Grimme's formula. Only one conformer counts, so entropies and free energies of floppy molecules are rough. All the methods share these terms, and the spin–orbit shift.", "charges_and_bond_orders": "Intrinsic charges and spin populations come from the DFT code's own form of intrinsic atomic orbitals, and bond orders are Wiberg–Mayer indices in similar orbitals.", "spin_orbit_coupling": "Only degenerate radicals' first-order lowering is counted, from their PBE0 orbitals, or for a free atom from the DFT code's built-in PBE atom."}, "check_against_measurements": "On 30 measured transition metals' bond enthalpies (nearly all to F, Cl or methyl, and none of them to Zr or Hf), ωB97M-V is off by a mean of 18 kJ/mol (4.8%), and passes the marks that were set beforehand. Its changes between like molecules are 23% off, and 47 of the 49 clear ones have the right sign. The other methods' mean errors are PBE0-D3(BJ) 3.7%, r²SCAN-D4 6.2%, ωB97M(2) 5.3%, CCSD(T) 3.8% on 25. CCSD(T)'s leaves out 1 case with a free Cu atom or opposed spins, withheld by a rule made after this check showed that such values can be far off.", "check_of_the_search": "Of 139 random reactions that were searched again, with 2.5 times the effort and other random starts, 0 of 263 species and 2 of 32 saddles came out over 4 kJ/mol lower. The largest fall in a barrier was 41 kJ/mol (13%). The reaction enthalpies moved by a mean of 0.1 kJ/mol (0.04%). That leaves out 1 whose repeat hadn't ended.", "doubts": ["Some of these results are doubtful; see the notes after them."], "products_less_reactants": {"enthalpy_at_298_K_kJ_per_mol": {"ωB97M-V": 178.4, "PBE0-D3(BJ)": 179.3, "r²SCAN-D4": 191.8, "ωB97M(2)": 202.7, "CCSD(T)": 212.5}, "agreement": "The 5 values agree on its sign. They span 34 kJ/mol, or 19% of ωB97M-V's.", "its_parts_kJ_per_mol": {"ωB97M-V electronic energy": 187.5, "spin–orbit shift": 0.0, "PBE0-D3(BJ) zero-point energy": -10.3, "heating to 298 K": 1.2}, "PBE0-D3(BJ)_entropy_at_298_K_J_per_mol_K": 191, "ωB97M-V_Gibbs_energy_at_1_bar_kJ_per_mol": {"298 K": 121, "500 K": 82, "700 K": 44}, "D3(BJ)_dispersion's_part_of_PBE0's_value_kJ_per_mol": 25.3}, "the_broken_bond_in_PBE0-D3(BJ)": {"ligand": "tBu", "distances_Å": {"Ti–C": 2.042}, "bond_order": 0.85, "relaxed_force_constant_N_per_m": 189, "ligand's_intrinsic_charge_e": -0.13, "ligand's_Bader_charge_e": -0.24, "electronic_energy_to_part_the_unrelaxed_fragments_kJ_per_mol": 231, "their_relaxation_afterwards_kJ_per_mol": {"the rest": -18, "the ligand": -24}}, "ceilings_on_the_rate": {"method": "A rough ceiling, as no path was searched: the equilibrium constant, times the rate at which the two products would rejoin if every collision of hard spheres 5 Å across did so, and at most kT/h. A barrier to rejoining, a change of spin or the need to line up makes the real rate lower, perhaps by powers of ten. It's the forward rate alone, in the high-pressure limit, so a small molecule at a reactor's pressure can be far slower, and a surface far faster. The rates aren't checked against measurements, and an error of 10 kJ/mol changes one 8-fold at 300 °C. The methods share their entropies, whose error can be tenfold too, and isn't in the spread.", "200 °C": {"log10_of_the_rate_per_s": {"ωB97M-V": 0.1, "PBE0-D3(BJ)": 0.0, "r²SCAN-D4": -1.3, "ωB97M(2)": -2.5, "CCSD(T)": -3.6}, "spread_across_methods_in_powers_of_ten": 3.8, "in_ωB97M-V": {"set_by": "the products' parting", "ΔH_kJ_per_mol": 176, "log10_of_the_prefactor_of_exp(−ΔH/RT)_per_s": 19.6}}, "300 °C": {"log10_of_the_rate_per_s": {"ωB97M-V": 3.5, "PBE0-D3(BJ)": 3.4, "r²SCAN-D4": 2.3, "ωB97M(2)": 1.3, "CCSD(T)": 0.4}, "spread_across_methods_in_powers_of_ten": 3.1, "in_ωB97M-V": {"set_by": "the products' parting", "ΔH_kJ_per_mol": 175, "log10_of_the_prefactor_of_exp(−ΔH/RT)_per_s": 19.5}}, "400 °C": {"log10_of_the_rate_per_s": {"ωB97M-V": 5.9, "PBE0-D3(BJ)": 5.8, "r²SCAN-D4": 4.9, "ωB97M(2)": 4.0, "CCSD(T)": 3.2}, "spread_across_methods_in_powers_of_ten": 2.6, "in_ωB97M-V": {"set_by": "the products' parting", "ΔH_kJ_per_mol": 173, "log10_of_the_prefactor_of_exp(−ΔH/RT)_per_s": 19.3}}}, "species": [{"species": "Ti(tBu)Cl3", "name": "(tert-butyl)trichlorotitanium", "formula": "C4H9Cl3Ti", "spin": "singlet", "starts_relaxed": {"by the learned potential": 16, "by DFT, until clearly higher": 1}, "in_PBE0-D3(BJ)": {"bonds_to_the_centre": [{"ligand": "tBu", "count": 1, "distances_Å": {"Ti–C": 2.042}, "bond_order": 0.85, "relaxed_force_constant_N_per_m": 189, "ligand's_intrinsic_charge_e": -0.13}, {"ligand": "Cl", "count": 3, "distances_Å": {"Ti–Cl": 2.192}, "bond_order": 0.99, "relaxed_force_constant_N_per_m": 232, "ligand's_intrinsic_charge_e": -0.36}], "angles_degrees": {"C–Ti–Cl": [106], "Cl–Ti–Cl": [113]}, "centre's_charge_e": {"intrinsic": 1.23, "Bader": 1.97}, "dipole_moment_D": 2.89, "highest_filled_level_eV": -7.56, "orbital_gap_eV": 4.76, "zero_point_energy_kJ_per_mol": 326.2, "entropy_at_298_K_J_per_mol_K": 455, "strongest_harmonic_infrared_bands_[cm⁻¹,km/mol]": [[383, 51], [496, 270], [1186, 43], [3012, 103], [3097, 29]], "atoms_Å": "Ti 0.000 0.000 0.000; C -2.832 0.043 -0.549; C -1.572 -0.517 -1.195; C -1.605 -2.037 -1.264; C -1.321 0.102 -2.563; H -2.810 1.131 -0.472; H -3.006 -0.371 0.446; H -3.697 -0.224 -1.169; H -0.693 -2.452 -1.698; H -1.761 -2.493 -0.285; H -2.440 -2.345 -1.906; H -2.155 -0.156 -3.228; H -1.264 1.191 -2.521; H -0.408 -0.274 -3.026; Cl 0.004 2.190 0.077; Cl 1.790 -0.818 -0.965; Cl -0.399 -0.912 1.953"}}, {"species": "TiCl3", "name": "titanium trichloride", "formula": "Cl3Ti", "spin": "doublet", "⟨S²⟩_in_ωB97M-V": 0.753, "starts_relaxed": {"by the learned potential": 16, "by DFT, until clearly higher": 5}, "in_PBE0-D3(BJ)": {"bonds_to_the_centre": [{"ligand": "Cl", "count": 3, "distances_Å": {"Ti–Cl": 2.19}, "bond_order": 0.99, "relaxed_force_constant_N_per_m": 248, "ligand's_intrinsic_charge_e": -0.4}], "angles_degrees": {"Cl–Ti–Cl": [120]}, "centre's_charge_e": {"intrinsic": 1.18, "Bader": 1.81}, "centre's_intrinsic_spin_population": 1.08, "dipole_moment_D": 0.0, "highest_filled_level_eV": -7.67, "orbital_gap_eV": 4.49, "zero_point_energy_kJ_per_mol": 9.9, "entropy_at_298_K_J_per_mol_K": 333, "strongest_harmonic_infrared_bands_[cm⁻¹,km/mol]": [[503, 340]], "atoms_Å": "Ti 0.000 0.000 0.000; Cl 0.498 -2.129 0.122; Cl -1.982 0.623 -0.694; Cl 1.484 1.506 0.572"}}, {"species": "tBu", "name": "tert-butyl radical", "formula": "C4H9", "smiles": "C[C](C)C", "spin": "doublet", "⟨S²⟩_in_ωB97M-V": 0.754}], "notes_on_the_results": {"doubts": ["ωB97M-V's reaction energy is 34 kJ/mol below CCSD(T)'s 222 (both electronic), so the main value is unsure."]}, "run_times": ["search over shapes, conformers and spins, with the learned potential OrbMol-v2, 3 runs (4 to 17 atoms): 9 to 69 s each on 4 vCPUs (AMD EPYC).", "PBE0-D3(BJ) relaxations and vibrations, in the DFT code (17 atoms): 282 s on 8 vCPUs (Intel Xeon).", "single points in four functionals, with PBE0's charges and bond orders, in the DFT code (17 atoms): 330 s on 8 vCPUs (AMD EPYC).", "PBE0-D3(BJ) relaxations and vibrations, in the DFT code, 2 runs (4 to 13 atoms): 42 to 280 s each on 4 vCPUs (AMD EPYC).", "single points in four functionals, with PBE0's charges and bond orders, in the DFT code, 2 runs (4 to 13 atoms): 39 to 59 s each on 4 vCPUs (AMD EPYC).", "CCSD(T) in a triple-zeta basis, and MP2 in a quadruple-zeta one, in the DFT code (17 atoms): 584 s on 16 vCPUs (AMD EPYC).", "CCSD(T) in a triple-zeta basis, and MP2 in a quadruple-zeta one, in the DFT code, 2 runs (4 to 13 atoms): 83 to 104 s each on 8 vCPUs (AMD EPYC).", "PBE0-D3(BJ) single points of the two unrelaxed fragments, in the DFT code (4 atoms): 12 s on 4 vCPUs (AMD EPYC)."]}